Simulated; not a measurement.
{"formula": "Ni2V2O7", "space_group": "P2_1/c", "property": "electric field gradients and quadrupole couplings", "method": {"name": "r²SCAN+U (U = 2.4 eV on Ni and 1 eV on V)", "program": "our DFT code", "known_error": "In our tests on 74 crystals, none a known magnet or with a U, 83 quadrupole couplings lay typically 10% from the measured ones, but small ones can be far off, and in four salts with nearly degenerate d orbitals Fe's Mössbauer splittings were mostly 1.6 to 3 times too large."}, "notes": ["The gradients are for atoms at rest. Vzz is the tensor's principal value of largest size. A coupling is the size of eQVzz/h, for the isotope's tabulated quadrupole moment Q (Stone, IAEA, INDC(NDS)-0833, 2021). A site's number counts its element's sites in the structure's order.", "The gradients are those of the magnetic state, whose order, uneven filling of the orbitals or slight distortion can give a site a gradient or an asymmetry that the structure's symmetry forbids. Where it makes a site's atoms differ, the largest is given. An NQR line leaves out the hyperfine field of that order, which would split it.", "The remaining notes are on the crystal's structure and ground state.", "In our tests on oxides of divalent Mn or Ni, the gap in r²SCAN with a U was mostly too narrow, by up to 1.8 eV.", "r²SCAN+U can choose the wrong magnetic order, or give one to a crystal that really has none."], "caution": "Some of these results are doubtful; see the notes after them.", "structure": {"cell": {"a": 6.533, "b": 8.295, "c": 9.36, "beta": 99.97}, "sites": [["Ni", "4e", 0.1464, 0.1215, 0.4633], ["Ni", "4e", 0.3035, 0.1127, 0.1792], ["V", "4e", 0.1942, 0.0191, 0.8128], ["V", "4e", 0.3621, 0.7404, 0.0314], ["O", "4e", 0.0282, 0.0836, 0.2477], ["O", "4e", 0.1466, 0.6206, 0.9932], ["O", "4e", 0.1692, 0.1308, 0.9599], ["O", "4e", 0.2558, 0.1416, 0.6813], ["O", "4e", 0.3207, 0.6257, 0.6519], ["O", "4e", 0.3962, 0.6305, 0.3762], ["O", "4e", 0.4272, 0.1261, 0.3949]], "relaxed_in": "r²SCAN+U (U = 2.4 eV on Ni and 1 eV on V)", "starting_structure": "a measured one from the Crystallography Open Database"}, "values": {"sites": {"Ni1": {"Vzz_1e21_V_per_m2": -0.79, "asymmetry": 0.73, "isotope": "61Ni", "quadrupole_coupling_size_MHz": 3.11, "highest_NQR_line_MHz": 1.69}, "Ni2": {"Vzz_1e21_V_per_m2": -1.12, "asymmetry": 0.47, "isotope": "61Ni", "quadrupole_coupling_size_MHz": 4.39, "highest_NQR_line_MHz": 2.28}, "V1": {"Vzz_1e21_V_per_m2": 3.02, "asymmetry": 0.59, "Vzz_axis": "at 52° to its shortest bond (to O)", "isotope": "51V", "quadrupole_coupling_size_MHz": 3.79, "highest_NQR_line_MHz": 0.783}, "V2": {"Vzz_1e21_V_per_m2": 4.64, "asymmetry": 0.23, "Vzz_axis": "at 48° to its shortest bond (to O)", "isotope": "51V", "quadrupole_coupling_size_MHz": 5.83, "highest_NQR_line_MHz": 1.24}, "O1": {"Vzz_1e21_V_per_m2": 2.9, "asymmetry": 0.46, "isotope": "17O", "quadrupole_coupling_size_MHz": 1.79, "highest_NQR_line_MHz": 0.518}, "O2": {"Vzz_1e21_V_per_m2": 3.24, "asymmetry": 0.25, "isotope": "17O", "quadrupole_coupling_size_MHz": 2.0, "highest_NQR_line_MHz": 0.594}, "O3": {"Vzz_1e21_V_per_m2": -3.89, "asymmetry": 0.48, "isotope": "17O", "quadrupole_coupling_size_MHz": 2.41, "highest_NQR_line_MHz": 0.693}, "O4": {"Vzz_1e21_V_per_m2": 3.01, "asymmetry": 0.41, "isotope": "17O", "quadrupole_coupling_size_MHz": 1.86, "highest_NQR_line_MHz": 0.542}, "O5": {"Vzz_1e21_V_per_m2": 3.49, "asymmetry": 0.5, "isotope": "17O", "quadrupole_coupling_size_MHz": 2.16, "highest_NQR_line_MHz": 0.621}, "O6": {"Vzz_1e21_V_per_m2": -5.16, "asymmetry": 0.25, "isotope": "17O", "quadrupole_coupling_size_MHz": 3.2, "highest_NQR_line_MHz": 0.947}, "O7": {"Vzz_1e21_V_per_m2": -4.85, "asymmetry": 0.41, "isotope": "17O", "quadrupole_coupling_size_MHz": 3.0, "highest_NQR_line_MHz": 0.873}}}, "ground_state": {"method": "r²SCAN+U", "program": "our DFT code", "energy_above_hull_meV_per_atom": 0, "magnetic_order": "antiferromagnetic", "kind_of_order_is_decided_in_this_method": false}, "notes_on_the_results": {"notes": ["By Löwdin's projections, V1's d orbitals hold 3.21 electrons, and dxy + dx²−y² − (dxz + dyz)/2 − dz² is +0.10, with z along the axis of Vzz; V2's d orbitals hold 3.24 electrons, and dxy + dx²−y² − (dxz + dyz)/2 − dz² is +0.12, with z along the axis of Vzz. These counts move charge from anions to cations, so they compare only between sites with like neighbours, and to about 0.03 electron. A positive imbalance makes Vzz more positive, but uneven p orbitals, which aren't counted, often outweigh it.", "The gradient at Ni1 and Ni2 is less sure than the known error says. In our repeats of gradients over 0.3 × 10²¹ V/m² that passed our other checks, our DFT code's and VASP's sizes differed by over a quarter at 17 of 48 sites of Ni and 12 of 44 of Ir, against 4% of all others.", "The remaining notes are on the crystal's structure and ground state.", "The magnetic order is undecided, since the lowest states are too close to rank with confidence."]}, "run_times": {"this_property": ["Our DFT code, r²SCAN+U single point with electric field gradients (44 atoms, 72 k-points, spin-polarised): 2.8 min on 16 vCPUs (AMD EPYC).", "Our DFT code, r²SCAN+U single point (44 atoms, 72 k-points, spin-polarised): 3.7 min on 16 vCPUs (Intel Xeon).", "Together these used 1.7 vCPU-hours."]}}